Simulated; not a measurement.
{"formula": "GaAlN2", "space_group": "I-42d", "property": "band gap under pressure", "method": {"name": "r²SCAN, from cells of slightly less and more volume with the shape and atoms relaxed, at 0 K", "program": "dft", "known_error": "In our tests of r²SCAN on nine mostly stiff crystals without moments, the gap's dE/d ln V was on average 1.0 eV from the measured one and its dE/dP 7 meV per GPa, though a soft crystal's error per GPa can be many times that."}, "notes": ["The remaining notes are on the crystal's structure and ground state.", "The gap in r²SCAN is typically 20 to 30% too narrow, by our tests."], "caution": "The crystal's structure or ground state is in some doubt; see the notes after the results.", "structure": {"cell": {"a": 4.432, "c": 8.871}, "sites": [["Ga", "4a", 0, 0, 0], ["Al", "4b", 0, 0, 0.5], ["N", "8d", 0.2626, 0.25, 0.125]], "relaxed_in": "r²SCAN", "starting_structure": "a calculated one from the Alexandria database"}, "values": {"gap_slope_with_pressure_meV_per_GPa": 38.2, "gap_slope_with_log_volume_eV": -7.79, "least_direct_gap_slope_with_log_volume_eV": -7.79, "hydrostatic_bulk_modulus_GPa": 204}, "measured": ["Measured on Al0.5Ga0.5N (alloy, P63mc): pressure slope of the gap 40 meV/GPa."], "ground_state": {"method": "r²SCAN", "program": "dft", "energy_above_hull_meV_per_atom": 14, "band_gap_eV": 3.43, "magnetic_order": "none"}, "notes_on_the_results": {"notes": ["With 2% less and more volume (steps of 0.02 in ln V), and the shape and atoms relaxed, the pressure changes by +4.24 and −3.91 GPa, which is a bulk modulus of 204 GPa. Each 1% of volume changes a by 0.34% and c by 0.32%.", "The r²SCAN gap changes by +156 meV when squeezed and by −155 meV when stretched, so dE/d ln V is −7.79 eV and dE/dP is 38.2 meV per GPa.", "The gap stays direct, so the least direct gap has nearly the same slope.", "The remaining notes are on the crystal's structure and ground state.", "Another structure of this formula, one from the Materials Project in space group P3m1, lies 6 meV per atom below the crystal."]}, "run_times": {"this_property": ["r²SCAN relaxation in a fixed cell, 5 runs (8 atoms, 432 k-points): from 9 s (1 step) to 11 s (2 steps) on 4 vCPUs (AMD EPYC), summing to 49 s.", "r²SCAN single point with band energies, 3 runs (8 atoms, 5×5×5 k-mesh, bands at 39 k-points): 6 to 7 s each on 4 vCPUs (AMD EPYC), summing to 20 s.", "Together these used 4.6 vCPU-minutes."]}}